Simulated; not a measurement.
{"fragment": "Al(acac)(CH3)2", "formula": "AlC7H13O2", "abbreviations": {"acac": "acetylacetonate, C5H7O2"}, "face": "RuAl(110)", "about": "Part of a network of reactions for the thermal atomic layer deposition of RuAl on itself. The slab was cut from the crystal at rev-vdW-DF2's lattice (a = 2.993 Å), and is 6.3 Å thick, with its lowest 50% of atoms held and Al and Ru outermost. In rev-vdW-DF2 its surface energy is 42% above that of the lowest face that was tried, (100), at chemical potentials midway between those of the film's equilibria with its two neighbouring solids. In rev-vdW-DF2's tests of this slab with Cl, CO and an adatom, a finer k-mesh than the energies' moved an energy of adsorption by up to 0.007 eV (0.4%), a wider cell (where the site was the same) by 0.01 eV (0.6%), and more held layers by 0.05 eV (2.7%), where the percentages are of those energies' mean size. The clean slab has no moment in rev-vdW-DF2, but r²SCAN+rVV10 has a magnetic state that is 1 meV an atom lower, which isn't used.", "method": "Plane-wave PAW DFT. rev-vdW-DF2 made the structures and vibrations, from starts that learned potentials proposed, and r²SCAN+rVV10, optB88-vdW and RPBE are single points on those structures. optB88-vdW is close kin to rev-vdW-DF2, so their agreement shows little, and RPBE has no dispersion, so it binds large fragments too weakly. A star marks what is adsorbed. Each fragment is alone in its cell on a clean face, where a film that grows is crowded and rough. Energies are electronic, with no zero-point energy unless they say so. The slab is Al56Ru56, with its lowest 56 atoms held, in a cell of 1.77 nm² by 25 Å, with a dipole correction. Its k-mesh is 2×2 shifted for structures and 3×3 shifted for energies, which are extrapolated from a Gaussian smearing of 0.2 eV. Each energy had a search for lower electronic states. rev-vdW-DF2's also tested for a magnet, and the other methods have spin only where it found one. Free molecules and solids were relaxed in rev-vdW-DF2 too, in cells and meshes of their own, and each method has one cutoff for them and the slab. Atoms count as bonded within 1.22 times the sum of their covalent radii plus 0.1 Å, and hollows of different stacking aren't told apart. Wavenumbers are with the slab held still, so by the reduced mass the stretch of a bond to one of its atoms is too low, by up to about half where that atom is much the lighter.", "search": "The learned potential PET-MAD relaxed 112 starts, which were made by docking it at random sites. It then tried 96 changes to the lowest. Another learned potential relaxed 144 more starts. DFT relaxed 5 of the proposed structures. Its state came from none of those searches' starts, but from a second search or a saddle's descent.", "known_errors": ["Against 9 binding energies of H, O and small molecules on Ru, Rh and Ir, derived from measurements, the mean absolute error was 0.33 eV (29% of the mean size) in rev-vdW-DF2, 0.49 (43%) in r²SCAN+rVV10, 0.33 (29%) in optB88-vdW and 0.29 (25%) in RPBE. In rev-vdW-DF2, all of them were too strong. RPBE's error is mostly that of NH₃ and two alkanes, which it binds too weakly or not at all. In rev-vdW-DF2, 7 differences between them of over 0.2 eV (0.61 on average) were 25% off, and 100% had the right sign. So rev-vdW-DF2 missed our pass mark (0.2 eV and 25%, with differences under 50% off and 85% right in sign). Trends between faces are barely tested. No measured case had a halogen, a precursor or a large ligand, or was on Mo or a compound.", "In all 26 whole reactions that were checked against tabulated enthalpies (of metal halides, carbonyls and RuO₄), all four methods put the way from the gaseous precursor to the film too far uphill, by a mean 1.6 to 1.9 eV a molecule (47% to 57% of the mean size). Their spread doesn't show this error, and how it's shared among the steps is unknown.", "A random 75 early fragments were searched again, about three times as hard and from another seed. In rev-vdW-DF2 that found a state over 0.1 eV lower (3% of a mean formation energy) in 6 of them, by at most 0.8 eV. The larger ones among them had had about 50 to 65 starts on PET-MAD, where later ones have 112."], "first_starts_that_became_something_else_on_PET-MAD": {"Al(acac)(CH3)* + CH3*": 31, "Al(CH3C(O)CC(CH3)O)(CH3)2* + H*": 6, "Al(CH3C(O)CC(CH3)O)(CH3)* + CH3* + H*": 2, "Al(acac)(CH2)(CH3)* + H*": 1}, "adsorption_energy_eV": {"reaction": "Al(acac)(CH3)2(g) → Al(acac)(CH3)2*", "rev-vdW-DF2": -2.41, "r²SCAN+rVV10": -2.68, "optB88-vdW": -2.28, "RPBE": 0.05, "range": "2.73 eV, 147% of their mean size (0.40 eV without RPBE)", "signs": "differ, but only by RPBE's"}, "formation_energy_eV": {"reaction": "Al(solid) + 7 CH4(g) + 2 H2O(g) → Al(acac)(CH3)2* + 9.5 H2(g)", "rev-vdW-DF2": 2.26, "r²SCAN+rVV10": 2.69, "optB88-vdW": 2.03, "RPBE": 5.84, "range": "3.81 eV, 119% of their mean size (0.66 eV without RPBE)", "signs": "agree"}, "desorption": {"about": "Whole, by detailed balance with an ideal gas, assuming that every collision sticks with no barrier, on 15 sites a nm². It may react sooner. The adsorbate's atoms vibrate harmonically on a rigid slab, with imaginary modes and those under 50 cm⁻¹ raised to that, which understates the entropy of what is loosely bound.", "°C": [200, 300, 400], "rev-vdW-DF2_zero_point_change_on_adsorbing_eV": -0.04, "free_energy_of_adsorption_at_10_Pa_eV": {"rev-vdW-DF2": [-0.82, -0.48, -0.15], "r²SCAN+rVV10": [-1.09, -0.75, -0.42], "optB88-vdW": [-0.69, -0.35, -0.02]}, "log10_rate_constant_per_s": {"rev-vdW-DF2": [-5.0, -0.5, 2.6], "r²SCAN+rVV10": [-7.8, -2.8, 0.6], "optB88-vdW": [-3.6, 0.7, 3.6], "range": [4.2, 3.5, 3.0]}, "unbound_at_this_structure_or_too_weakly_bound_for_a_rate_in": ["RPBE"]}, "in_rev-vdW-DF2": {"bonded": "Al to 2 Al and 2 Ru; C to 1 Ru (×4); O to 2 Al and 1 Ru; O to 1 Al", "bonds_to_the_slab_Å": {"Al1–Ru(s)": [2.57, 2.57], "Al1–Al(s)": [2.73, 3.1], "C6–Ru(s)": [2.31], "C14–Ru(s)": [2.11], "O15–Al(s)": [1.97, 2.21], "O15–Ru(s)": [2.21], "C16–Ru(s)": [2.19], "C18–Ru(s)": [2.3], "O23–Al(s)": [1.94]}, "own_bonds_Å": {"Al1–C2": 1.97, "Al1–C6": 2.18, "C10–C14": 1.51, "C14–O15": 1.41, "C14–C16": 1.49, "C16–C18": 1.43, "C18–C19": 1.5, "Al1–O23": 1.87, "C18–O23": 1.41}, "bader_charge_e": -0.99, "bader_charges_e": {"Al1": 2.16, "C2": -0.69, "C6": -0.54, "C10": 0.03, "C14": 0.36, "O15": -1.27, "C16": -0.12, "C18": 0.35, "C19": 0.04, "O23": -1.43}, "work_function_eV": {"clean": 4.91, "with_it": 4.45}, "d_band_centre_of_the_bonded_atoms_when_clean_eV": -0.83, "largest_move_of_a_slab_atom_Å": 0.22, "wavenumbers_cm-1": "70 91 112 121 127 140 149 161 180 187 200 214 217 229 251 270 276 299 338 355 393 421 446 506 512 522 550 572 620 648 658 688 765 817 858 920 983 1002 1014 1099 1120 1166 1175 1187 1218 1338 1356 1376 1390 1394 1399 1411 1414 1416 1422 1442 2851 2903 2904 2922 2945 2968 2980 2987 2996 2997 3012 3027 3035", "poses_and_their_eV_above_it_on_the_structures_mesh": [["Al to 2 Al and 2 Ru; C to 1 Ru (×4); O to 2 Al and 1 Ru; O to 1 Al", 0.0], ["Al to 2 Al and 1 Ru; C to 2 Ru; H to 1 Ru (×2); C to 1 Ru (×4); O to 1 Al (×2)", 0.2], ["Al to 2 Al and 1 Ru; C to 2 Ru; H to 1 Ru; C to 1 Ru (×3); O to 1 Al (×2)", 0.27], ["H to 1 Ru (×2); C to 1 Ru (×3); O to 1 Al (×2); C to 1 Al and 1 Ru", 0.33], ["Al to 1 Al and 1 Ru; C to 2 Ru (×2); H to 1 Ru; C to 1 Ru (×2); O to 1 Al", 0.35]], "structure_Å": "Al1 0.00 0.00 2.05; C2 0.22 1.15 3.63; H3 -0.60 1.89 3.68; H4 1.17 1.72 3.58; H5 0.22 0.56 4.56; C6 -1.87 -1.04 2.44; H7 -1.15 -1.46 3.18; H8 -2.59 -1.86 2.33; H9 -2.40 -0.21 2.94; C10 0.61 -4.42 3.05; H11 1.14 -4.77 3.96; H12 0.12 -3.46 3.29; H13 -0.17 -5.16 2.80; C14 1.59 -4.24 1.92; O15 2.04 -5.45 1.36; C16 2.71 -3.28 2.09; H17 3.57 -3.66 2.67; C18 2.49 -1.87 2.16; C19 3.24 -1.00 3.13; H20 4.29 -1.34 3.22; H21 2.76 -1.07 4.12; H22 3.24 0.06 2.83; O23 1.14 -1.48 1.97; Al(s) -1.52 1.76 -0.02; Al(s) 0.91 -1.62 0.05; Ru(s) 0.97 1.05 -0.09; Ru(s) -1.58 -0.77 0.17; Ru(s) 0.92 -4.21 -0.08; Al(s) 0.95 -6.85 0.04; Al(s) 3.46 -5.16 0.03; Ru(s) 3.38 -2.54 0.15"}, "run_times": ["a search for a fragment's poses with the learned potential PET-MAD (135 atoms): 1,121 s on 16 vCPUs (AMD EPYC).", "relaxations with a learned potential, and not DFT (135 atoms): 32 s on one shared H100.", "rev-vdW-DF2 relaxation of a slab, 6 runs (112 to 135 atoms): 59 to 1,353 s each on 16 vCPUs (AMD EPYC, Intel Xeon).", "rev-vdW-DF2 single point on a slab, with a search for lower electronic states, 3 runs (112 to 135 atoms): 43 to 1,091 s each on 16 vCPUs (AMD EPYC, Intel Xeon).", "r²SCAN+rVV10 single point on a slab, with a search for lower electronic states, 2 runs (112 to 135 atoms): 177 to 349 s each on 16 vCPUs (AMD EPYC).", "optB88-vdW single point on a slab, with a search for lower electronic states, 2 runs (112 to 135 atoms): 138 to 302 s each on 16 vCPUs (AMD EPYC, Intel Xeon).", "RPBE single point on a slab, with a search for lower electronic states, 2 runs (112 to 135 atoms): 66 to 69 s each on 16 vCPUs (AMD EPYC, Intel Xeon).", "rev-vdW-DF2 force constants of an adsorbate by finite differences in the DFT code, 4 runs (135 atoms): 708 to 1,358 s each on 16 vCPUs (AMD EPYC)."]}